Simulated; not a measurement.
{"property": "XPS core-level shifts at a defect", "host": "litharge-type SnO", "formula": "SnO", "space_group": "P4/nmm", "defect": "In on a site of Sn next to a vacancy of O", "symbol": "In_Sn–v_O(-1)", "charge": -1, "series": ["Core-level shifts of In in litharge-type SnO", "Core-level shifts of the host's atoms around a guest on a site of Sn next to a vacancy of O in litharge-type SnO"], "method": "Every value is calculated by DFT, and not measured, in the plane-wave PAW program VASP 6.6.1. The cell has 120 sites, on a lattice from r²SCAN in our DFT code, with one mean-value k-point, a cutoff of 410 eV and the PAW files In_d, O and Sn_d. The start is the lowest state of this charge in an earlier search of many sites, shapes and spins, in r²SCAN and HSE06. Its relaxation is in the meta-GGA r²SCAN, as a closed shell. That state's bonds, charges and core levels are used to choose at most three atoms, within 5.5 Å of the defect. On that structure, r²SCAN, the screened hybrid HSE06 and the GGA PBEsol give each one's binding energy as the difference of two total energies (ΔSCF), without and with a whole core hole. Its electron leaves the cell, the valence electrons relax, and the atoms and the other core electrons are held. The hole has no spin, and there is no spin–orbit coupling. Such an energy holds a constant of the PAW file, so only its shift is given, from a reference in the same supercell. Our own code aligns each cell with the perfect one by its far atoms' core levels, and takes out the potential of a charged defect's images, as Kumagai and Oba's point charges (Phys. Rev. B 89, 195205) in the crystal's calculated static permittivity. Bader charges are from critic2, with the smooth valence density summed in the whole density's basins, so they can differ from all-electron ones. The warm-ups start from neutral atoms' density, which in a charged cell draws a harmless warning from VASP's mixer (BRMIX).", "definitions": "A positive shift is to a higher binding energy. It's that between two peaks of one sample, with one Fermi level, in the limit of few defects. A defect that moves the Fermi level also moves all the peaks together, which isn't counted. A charged defect's own potential is counted, with no screening by free carriers or by a nearby defect of the other sign. The initial-state part is from the Kohn–Sham core level in the ground state, and the screening part is the rest, which is negative where the electrons screen the hole better than at the reference. The final state is the one that an SCF with a closed shell reached, and there are no satellites, widths or intensities. Few atoms lie beside a dilute defect, so a shift doesn't show that its peak could be seen. A small v is a vacancy.", "lab_check": "This method missed its lab check, whose mark was a mean miss of 25%. On 36 shifts of a host's atom with one or two known bonds changed, r²SCAN's mean miss was 0.63 eV, or 56% of the measured shifts' mean size (59% in HSE06 and 52% in PBEsol). Of the 34 that were measured at 0.3 eV or more, it gave 33 the right sign and 1 almost no shift, but it gave the smaller shift of Si–H in silicon the wrong sign. All are lines of O, C, Si, Ge or As, so no metal's line was checked, and none was measured at a lone defect in a bulk crystal. They are of the same bond at a surface, at an interface or in a film, where its strain, screening and charge differ. Our shift was too large in 13 of the 14 where our defect was charged (mostly O–H), and too small in 15 of the 22 where it was neutral. On 6 shifts between two forms of a guest, mostly in heavily doped or implanted samples, r²SCAN's mean miss was 2.55 eV (89%), with every sign right. Most of that miss is from two shifts in SiO₂ between forms of opposite charge, which it made about 2.5 times too large.", "known_error": "In our tests in r²SCAN, a cell about twice as large moved 35 shifts at 16 charged defects by a mean 0.02 eV (1.5% of their mean size) and at most 0.08, and 12 shifts at 6 neutral ones by a mean 0.04 eV (6%) and at most 0.15, at a deep defect in silicon. A cutoff of 600 eV with harder PAW files for the light elements moved 20 shifts by a mean 0.01 eV (0.7%). Like atoms' core levels in the perfect cells differ by up to 0.04 eV, and mostly by under 0.01, so a shift of under 0.1 eV means little. Searching 61 defects again, with three times the random moves, found a lower state at 7 of their 183 stable charges (4%).", "notes": ["Any electrons in the empty site are counted in its neighbours' Bader charges, and can be shared out unevenly among like atoms, so only their sum is reliable."], "lines": [{"line": "In 3d", "atom": "In1", "which": "the defect's own In", "neighbours_in_r²SCAN": "3 O at 2.35 to 2.38 Å", "Bader_charge_in_r²SCAN_e": 0.69, "against": "the line of In_Sn(-1) in the same crystal", "shift_eV": {"r²SCAN": -0.04, "HSE06": -0.03, "PBEsol": -0.02}, "agreement_between_methods": "The three methods agree that it's within 0.1 eV of zero. They span 0.02 eV.", "parts_in_r²SCAN_eV": {"initial_state": 0.13, "screening": -0.17}, "alignment_and_images_included_in_r²SCAN_eV": -0.02, "reference_sites_in_r²SCAN": [{"neighbours": "4 O at 2.39 to 2.40 Å", "Bader_charge_e": 0.81}]}, {"line": "O 1s", "atom": "O7", "which": "the O whose bonds the defect changes most, or one of several such, which is on or near a site of its own, 2.4 Å from the nearest part of the defect", "neighbours_in_r²SCAN": "3 Sn at 2.17 to 2.19 Å and 1 In at 2.38 Å", "Bader_charge_in_r²SCAN_e": -1.31, "against": "the line of O in the perfect crystal", "shift_eV": {"r²SCAN": -0.35, "HSE06": -0.35, "PBEsol": -0.35}, "agreement_between_methods": "The three methods agree on the sign. They span 0.00 eV, or 0% of their mean size.", "parts_in_r²SCAN_eV": {"initial_state": -0.36, "screening": 0.01}, "alignment_and_images_included_in_r²SCAN_eV": -0.2, "reference_sites_in_r²SCAN": [{"neighbours": "4 Sn at 2.23 Å", "Bader_charge_e": -1.32}]}, {"line": "Sn 3d", "atom": "Sn2", "which": "the Sn whose bonds the defect changes most, or one of several such, which is on or near a site of its own, 2.1 Å from the nearest part of the defect", "neighbours_in_r²SCAN": "3 O at 2.24 to 2.29 Å", "Bader_charge_in_r²SCAN_e": 0.86, "against": "the line of Sn in the perfect crystal", "note": "With the hole the far atoms feel only part of the charge that they do of a hole in the perfect crystal (68% in PBEsol). So some charge may have fallen towards that hole, or another final state may lie close by, and this shift is less sure.", "shift_eV": {"r²SCAN": -0.73, "HSE06": -0.76, "PBEsol": -0.65}, "agreement_between_methods": "The three methods agree on the sign. They span 0.11 eV, or 15% of their mean size.", "parts_in_r²SCAN_eV": {"initial_state": -0.24, "screening": -0.49}, "alignment_and_images_included_in_r²SCAN_eV": -0.2, "reference_sites_in_r²SCAN": [{"neighbours": "4 O at 2.23 Å", "Bader_charge_e": 1.32}]}], "structure_in_r²SCAN": {"shape": "One In lies on a 4-fold site of Sn, with 3 O at 2.35 to 2.38 Å. A 4-fold site of O is empty, 2.35 Å from the In.", "largest_force_eV_per_Å": 0.02, "triplet_above_the_closed_shell_at_this_structure_and_k_point_eV": 0.82, "nearest_and_most_shifted_atoms": {"columns": "atom, x, y and z (Å from the defect's middle), Bader charge (e), and initial-state shift (eV; In 3d, O 1s and Sn 3d) from its own site in the perfect crystal, or for one of the defect's own atoms from its reference", "rows": ["In1 0.961 0.000 -0.672 +0.69 +0.13", "Sn2 -2.732 0.010 -0.413 +0.86 -0.24", "Sn3 -0.955 -1.803 1.816 +0.94 -0.22", "Sn4 -0.967 1.809 1.813 +0.94 -0.21", "O5 0.930 -1.907 0.703 -1.31 -0.29", "O6 0.930 1.913 0.711 -1.31 -0.29", "O7 2.931 -0.005 0.670 -1.31 -0.36", "O8 -2.902 -1.952 0.672 -1.31 -0.15", "O9 -2.910 1.965 0.673 -1.31 -0.13", "Sn10 2.827 -1.885 -3.089 +1.30 -0.11", "Sn11 2.835 1.906 -3.103 +1.30 -0.12", "Sn12 2.842 1.864 1.805 +1.31 -0.22", "Sn13 2.833 -1.869 1.808 +1.31 -0.22", "Sn14 -0.968 -1.899 -3.098 +1.30 -0.16", "Sn15 -0.970 1.920 -3.110 +1.30 -0.15", "Sn16 0.924 3.762 -0.465 +1.31 -0.22", "Sn17 0.916 -3.764 -0.465 +1.31 -0.22", "O18 -0.977 -3.793 0.691 -1.32 -0.25", "O19 -0.980 3.808 0.674 -1.32 -0.23"]}, "references": {"In_Sn(-1)": "One In lies on a 4-fold site of Sn, with 4 O at 2.39 to 2.40 Å."}, "primitive_cell_Å": ["3.8079 0.0000 0.0000", "0.0000 3.8079 0.0000", "0.0000 0.0000 4.9387"], "supercell_matrix": [[-1, -2, 2], [2, 1, 2], [-2, 3, 0]], "nearest_image_Å": 13}, "run_times": ["r²SCAN relaxation in VASP, with core levels and a triplet's single point, 2 runs (119 to 120 atoms): 763 to 767 s each on 16 vCPUs (AMD EPYC).", "r²SCAN relaxation of the perfect cell in VASP, with core levels (120 atoms): 358 s on 16 vCPUs (Intel Xeon).", "r²SCAN single point in VASP, and its Bader charges in critic2, 3 runs (119 to 120 atoms): 233 to 344 s each on 16 vCPUs (AMD EPYC, Intel Xeon).", "r²SCAN single points without a core hole and with each, in VASP, from a semilocal warm-up, 4 runs (119 to 120 atoms): 776 to 1,772 s each on 16 vCPUs (AMD EPYC, Intel Xeon).", "HSE06 single point without a core hole, in VASP, from a semilocal warm-up, 3 runs (119 to 120 atoms): 1,090 to 1,192 s each on 16 vCPUs (AMD EPYC, Intel Xeon).", "HSE06 single point with a core hole, in VASP, from a semilocal warm-up, 6 runs (119 to 120 atoms): 1,395 to 2,537 s each on 16 vCPUs (AMD EPYC, Intel Xeon).", "PBEsol single points without a core hole and with each, in VASP, from a semilocal warm-up, 4 runs (119 to 120 atoms): 269 to 596 s each on 16 vCPUs (AMD EPYC, Intel Xeon).", "PBEsol single point without a core hole, in VASP, from a semilocal warm-up (120 atoms): 191 s on 16 vCPUs (AMD EPYC)."]}